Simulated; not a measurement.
{"formula": "ThOSe", "space_group": "P4/nmm", "property": "relaxed structure and ground state", "method": {"name": "LAK", "program": "VASP 6.6.1", "in_general": "The crystal is relaxed with density functional theory in VASP, a plane-wave PAW code, using LAK, a meta-GGA functional, with spin. DFT starts from a learned potential's guess (PET-MAD or PET-OMat) where that lies near the starting structure, and from the starting structure too where the guess goes far. A few collinear magnetic orders are tried wherever a moment survives, and the relaxation keeps the starting symmetry unless such an order lowers it. All this is at 0 K, for perfectly ordered crystals, without zero-point energy, spin–orbit coupling, a Hubbard U or long-range dispersion forces. VASP gives the energies, forces and stresses, and our own optimiser moves the atoms and the cell, with the stress corrected for the finite cutoff."}, "notes": ["Thorium has no stable isotope, so this crystal is radioactive."], "values": {"volume_Å3_per_atom": 19.95, "density_g_per_cm3": 9.07, "formation_energy_eV_per_atom": -3.214, "band_gap_eV": 1.62, "least_direct_gap_eV": 1.62, "magnetic_order": "none"}, "structure": {"origin_choice": 2, "cell": {"a": 4.074, "c": 7.21}, "sites": [["Th", "2c", 0.25, 0.25, 0.1866], ["O", "2a", 0.75, 0.25, 0], ["Se", "2c", 0.25, 0.25, 0.6399]], "relaxed_in": "LAK", "starting_structure": "a measured one from the Crystallography Open Database", "before_relaxation": {"space_group": "P4/nmm", "origin_choice": 2, "cell": {"a": 4.018, "c": 7.02}, "sites": [["Th", "2c", 0.25, 0.25, 0.1896], ["O", "2a", 0.75, 0.25, 0], ["Se", "2c", 0.25, 0.25, 0.6367]]}}, "measured": ["Measured at 100 K: a = 4.018 Å and c = 7.020 Å (Koscielski et al., Inorganic Chemistry, 2012; COD 4329800). The relaxed volume is 5.6% larger. In the measured cell, the relaxed fractional coordinates put every atom within 0.03 Å of its measured place."], "notes_on_the_results": {"notes": ["Relaxed ThOSe: space group P4/nmm, 6 atoms in the primitive cell, 19.95 Å³ per atom, 9.07 g/cm³", "Neighbours: Th has 4 O at 2.44 Å and 5 Se (4 at 3.14 and 1 at 3.27 Å) [1 more Se at 3.94 Å]. O has 4 Th at 2.44 Å. Se has 5 Th (4 at 3.14 and 1 at 3.27 Å). The shortest Th–Th distance is 3.94 Å.", "Formation energy: −3.214 eV per atom, from fcc Th (space group Fm-3m), O₂ molecules and trigonal Se (space group P3_121).", "Magnetism: no moments survive from a start with parallel spins.", "Band gap (LAK): 1.62 eV, direct, at Γ."]}, "run_times": {"this_calculation": ["VASP, LAK single point, 2 runs (6 atoms): 48 s (150 k-points) and 74 s (75 k-points, spin-polarised, light settings) on 4 vCPUs (Intel Xeon).", "The learned potential PET-OMat, finite-difference Hessian to precondition DFT's relaxation (6 atoms): 9 s on 4 vCPUs (AMD EPYC).", "VASP, LAK relaxation (6 atoms, 75 k-points, 4 steps): 2.0 min on 4 vCPUs (Intel Xeon).", "VASP, LAK single point with band energies (6 atoms, 72 k-points, bands at 69 k-points): 2.1 min on 4 vCPUs (Intel Xeon).", "Together these used 25 vCPU-minutes."]}}